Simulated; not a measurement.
{"formula": "In3TiCl6", "space_group": "P2_1/c", "property": "Bader charges", "method": {"name": "r²SCAN+U+rVV10 (U = 1.4 eV on Ti), with Bader's analysis of the density", "program": "our DFT code", "known_error": "In our tests on over 100 crystals, our DFT code's and VASP's mean charges of an element differed by 0.01 e in the median, and by about 0.3 e at most, in perchlorates, where our DFT code's match a calculation with all the electrons."}, "notes": ["A Bader charge is not an oxidation state: in a salt it's usually smaller, and in an alloy it also counts how the atoms share the space.", "Our own script averages the atoms' charges, and gives any maximum of the density on a bond between two like atoms of a non-metal or metalloid to those atoms.", "The remaining notes are on the crystal's structure and ground state.", "In our tests on five chlorides and bromides, the gap in r²SCAN with a U was up to 1.5 eV too narrow.", "r²SCAN+U+rVV10 can choose the wrong magnetic order, or give one to a crystal that really has none.", "A U can give moments to a compound with one d electron that really has none, as it does the metal SrVO₃, and VO₂, whose ions really pair."], "caution": "The crystal's structure or ground state is in some doubt; see the notes after the results.", "values": {"mean_charges_e": {"In": 0.8, "Ti": 1.91, "Cl": -0.72}, "mean_basin_volumes_Å3": {"In": 29.0, "Ti": 9.6, "Cl": 29.2}}, "structure": {"cell": {"a": 6.617, "b": 8.523, "c": 10.886, "beta": 117.58}, "sites": [["In", "2a", 0, 0, 0], ["In", "4e", 0.1939, 0.0755, 0.7504], ["Ti", "2d", 0.5, 0, 0.5], ["Cl", "4e", 0.1594, 0.1434, 0.4762], ["Cl", "4e", 0.2754, 0.7325, 0.9109], ["Cl", "4e", 0.4202, 0.0874, 0.2672]], "relaxed_in": "r²SCAN+U+rVV10 (U = 1.4 eV on Ti)", "starting_structure": "a calculated one from the Alexandria database"}, "ground_state": {"method": "r²SCAN+U+rVV10", "program": "our DFT code", "energy_above_hull_meV_per_atom": 6, "magnetic_order": "ferromagnetic", "kind_of_order_is_decided_in_this_method": false}, "notes_on_the_results": {"notes": ["The remaining notes are on the crystal's structure and ground state.", "The magnetic order is undecided, since the lowest states are too close to rank with confidence.", "The gap depends on the order: in r²SCAN+U+rVV10 and on the same k-points, another state, with opposed spins and no net moment, has a gap that is 0.13 eV wider."]}, "run_times": {"this_property": ["Our DFT code, r²SCAN+U+rVV10 single point with Bader charges (20 atoms, 72 k-points, spin-polarised): 62 s on 16 vCPUs (Intel Xeon)."]}}